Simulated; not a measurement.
{"series": "The ions of Hf(NH2)ₙ(NMe2)2, in the gas", "what_changes": "the number of NH2 ligands, n", "about": "These values are gathered from the members' own records, and the series may have further members that aren't given here. A pair of members is compared in the methods that have both. The methods disagree on it if two put it in opposite orders, each by more than any stated margin, and it's otherwise too close to tell if one is within that margin. Signs are counted likewise. A percentage is null where the mean size is within the margin. Agreement between methods doesn't show that they're right.", "quantities": [{"quantity": "the vertical ionisation energy, in eV", "methods_and_checks": ["Single points in PySCF, in a triple-zeta basis with diffuse functions (quadruple zeta for CCSD(T)), on ωB97X-D3(BJ) structures, with a shared spin–orbit shift and, unless the value is vertical, zero-point energy. A member may never have been made. The check that follows covers only the members that are marked as within it. On 24 measured vertical ionisation energies of transition metals' compounds (d⁰ and d¹⁰ halides and oxides, metallocenes and two carbonyls), ωB97M-V is off by a mean of 0.22 eV (2.3%), which passes the limit of 5% that was set beforehand, as do its trends."], "members": [{"member": "Hf(NMe2)2", "ωB97M-V": 6.07, "PBE0-D3(BJ)": 5.8, "r²SCAN-D4": 5.65, "B2GP-PLYP-D3(BJ)": 5.89, "CCSD(T)": 6.1}, {"member": "Hf(NH2)(NMe2)2", "ωB97M-V": 5.56, "PBE0-D3(BJ)": 5.59, "r²SCAN-D4": 5.66, "B2GP-PLYP-D3(BJ)": 5.51}, {"member": "Hf(NH2)2(NMe2)2", "ωB97M-V": 7.83, "PBE0-D3(BJ)": 7.47, "r²SCAN-D4": 7.19, "B2GP-PLYP-D3(BJ)": 7.82}], "agreement": {"margin": 0.05, "all methods": {"on_each_member's_sign": {"agree": 3, "disagree": 0}, "on_each_pair's_order": {"agree": 2, "disagree": 0, "too_close_to_tell": 1}}, "PBE0-D3(BJ) against ωB97M-V": {"on_each_member's_sign": {"agree": 3, "disagree": 0}, "on_each_pair's_order": {"agree": 3, "disagree": 0}, "mean_difference": -0.2, "mean_absolute_difference_as_percent_of_the_mean_size": 3.4, "mean_absolute_difference_in_changes_between_members_as_percent_of_their_mean_size": 17.2}, "r²SCAN-D4 against ωB97M-V": {"on_each_member's_sign": {"agree": 3, "disagree": 0}, "on_each_pair's_order": {"agree": 2, "disagree": 0, "too_close_to_tell": 1}, "mean_difference": -0.32, "mean_absolute_difference_as_percent_of_the_mean_size": 6.0, "mean_absolute_difference_in_changes_between_members_as_percent_of_their_mean_size": 32.6}, "B2GP-PLYP-D3(BJ) against ωB97M-V": {"on_each_member's_sign": {"agree": 3, "disagree": 0}, "on_each_pair's_order": {"agree": 3, "disagree": 0}, "mean_difference": -0.08, "mean_absolute_difference_as_percent_of_the_mean_size": 1.2, "mean_absolute_difference_in_changes_between_members_as_percent_of_their_mean_size": 7.5}}}, {"quantity": "the adiabatic ionisation energy, in eV", "methods_and_checks": ["Single points in PySCF, in a triple-zeta basis with diffuse functions (quadruple zeta for CCSD(T)), on ωB97X-D3(BJ) structures, with a shared spin–orbit shift and, unless the value is vertical, zero-point energy. A member may never have been made. Each ion has the lowest form that any start reached. Other isomers weren't searched for, and may lie lower. The check that follows covers only the members that are marked as within it. On 23 measured adiabatic ionisation energies of transition metals' compounds (small oxides, carbonyls, Cp compounds and three monofluorides), ωB97M-V is off by a mean of 0.22 eV (2.9%), which passes the limit of 5% that was set beforehand, as do its trends."], "members": [{"member": "Hf(NMe2)2", "ωB97M-V": 5.87, "PBE0-D3(BJ)": 5.61, "r²SCAN-D4": 5.44, "B2GP-PLYP-D3(BJ)": 5.72, "CCSD(T)": 5.95}, {"member": "Hf(NH2)(NMe2)2", "ωB97M-V": 5.41, "PBE0-D3(BJ)": 5.43, "r²SCAN-D4": 5.47, "B2GP-PLYP-D3(BJ)": 5.37}, {"member": "Hf(NH2)2(NMe2)2", "ωB97M-V": 7.09, "PBE0-D3(BJ)": 6.85, "r²SCAN-D4": 6.72, "B2GP-PLYP-D3(BJ)": 7.05}], "agreement": {"margin": 0.05, "all methods": {"on_each_member's_sign": {"agree": 3, "disagree": 0}, "on_each_pair's_order": {"agree": 2, "disagree": 0, "too_close_to_tell": 1}}, "PBE0-D3(BJ) against ωB97M-V": {"on_each_member's_sign": {"agree": 3, "disagree": 0}, "on_each_pair's_order": {"agree": 3, "disagree": 0}, "mean_difference": -0.16, "mean_absolute_difference_as_percent_of_the_mean_size": 2.8, "mean_absolute_difference_in_changes_between_members_as_percent_of_their_mean_size": 16.7}, "r²SCAN-D4 against ωB97M-V": {"on_each_member's_sign": {"agree": 3, "disagree": 0}, "on_each_pair's_order": {"agree": 2, "disagree": 0, "too_close_to_tell": 1}, "mean_difference": -0.247, "mean_absolute_difference_as_percent_of_the_mean_size": 4.7, "mean_absolute_difference_in_changes_between_members_as_percent_of_their_mean_size": 29.2}, "B2GP-PLYP-D3(BJ) against ωB97M-V": {"on_each_member's_sign": {"agree": 3, "disagree": 0}, "on_each_pair's_order": {"agree": 3, "disagree": 0}, "mean_difference": -0.0767, "mean_absolute_difference_as_percent_of_the_mean_size": 1.3, "mean_absolute_difference_in_changes_between_members_as_percent_of_their_mean_size": 6.5}}}, {"quantity": "the adiabatic electron affinity, in eV", "methods_and_checks": ["Single points in PySCF, in a triple-zeta basis with diffuse functions (quadruple zeta for CCSD(T)), on ωB97X-D3(BJ) structures, with a shared spin–orbit shift and, unless the value is vertical, zero-point energy. A member may never have been made. Each ion has the lowest form that any start reached. Other isomers weren't searched for, and may lie lower. The check that follows covers only the members that are marked as within it. On 36 measured adiabatic electron affinities of transition metals' compounds (mostly oxides and carbonyls, with only two halides), ωB97M-V is off by a mean of 0.20 eV (9.8%), which passes the limit of 12% that was set beforehand, as do its trends."], "members": [{"member": "Hf(NMe2)2", "note": "In ωB97M-V the anion lies above the neutral and a free electron, so it's at best metastable. Hf(NMe2)2⁻ holds its electron so weakly that more diffuse functions might bind it markedly more.", "ωB97M-V": -0.09, "PBE0-D3(BJ)": 0.09, "r²SCAN-D4": 0.25, "B2GP-PLYP-D3(BJ)": -0.06, "CCSD(T)": -0.06}, {"member": "Hf(NH2)(NMe2)2", "ωB97M-V": 0.17, "PBE0-D3(BJ)": 0.1, "r²SCAN-D4": 0.06, "B2GP-PLYP-D3(BJ)": 0.25}, {"member": "Hf(NH2)2(NMe2)2", "note": "No form of Hf(NH2)2(NMe2)2⁻ was found that holds its electron and lies less than 1 eV above Hf(NH2)2(NMe2)2, in ωB97X-D3(BJ) and without zero-point energy."}], "agreement": {"margin": 0.05, "all methods": {"on_each_member's_sign": {"agree": 1, "disagree": 1}, "on_each_pair's_order": {"agree": 0, "disagree": 1}}, "PBE0-D3(BJ) against ωB97M-V": {"on_each_member's_sign": {"agree": 1, "disagree": 1}, "on_each_pair's_order": {"agree": 0, "disagree": 0, "too_close_to_tell": 1}, "mean_difference": 0.055, "mean_absolute_difference_as_percent_of_the_mean_size": 96.2, "mean_absolute_difference_in_changes_between_members_as_percent_of_their_mean_size": 96.2}, "r²SCAN-D4 against ωB97M-V": {"on_each_member's_sign": {"agree": 1, "disagree": 1}, "on_each_pair's_order": {"agree": 0, "disagree": 1}, "mean_difference": 0.115, "mean_absolute_difference_as_percent_of_the_mean_size": 173.1, "mean_absolute_difference_in_changes_between_members_as_percent_of_their_mean_size": 173.1}, "B2GP-PLYP-D3(BJ) against ωB97M-V": {"on_each_member's_sign": {"agree": 2, "disagree": 0}, "on_each_pair's_order": {"agree": 1, "disagree": 0}, "mean_difference": 0.055, "mean_absolute_difference_as_percent_of_the_mean_size": 42.3, "mean_absolute_difference_in_changes_between_members_as_percent_of_their_mean_size": 19.2}}}, {"quantity": "the peak of the total cross section for ionisation by electrons, in Å²", "methods_and_checks": ["The binary-encounter-Bethe (BEB) model, on PySCF's Hartree–Fock orbitals with its threshold moved to DFT's ionisation energy, or on G₀W₀'s levels from ωB97X-D3(BJ). Both have core potentials beyond Ne. On 1 measured peak cross section of a transition metal's compound, BEB on Hartree–Fock's levels is off by 0.30 Å² (2.0%), but that is too few to judge."], "members": [{"member": "Hf(NMe2)2", "BEB on Hartree–Fock's levels": 21.1, "BEB on G₀W₀'s levels": 24.0}, {"member": "Hf(NH2)(NMe2)2", "BEB on Hartree–Fock's levels": 23.1, "BEB on G₀W₀'s levels": 26.4}, {"member": "Hf(NH2)2(NMe2)2", "BEB on Hartree–Fock's levels": 25.0, "BEB on G₀W₀'s levels": 28.8}], "agreement": {"BEB on G₀W₀'s levels against BEB on Hartree–Fock's levels": {"on_each_member's_sign": {"agree": 3, "disagree": 0}, "on_each_pair's_order": {"agree": 3, "disagree": 0}, "mean_difference": 3.33, "mean_absolute_difference_as_percent_of_the_mean_size": 14.5, "mean_absolute_difference_in_changes_between_members_as_percent_of_their_mean_size": 23.1}}}, {"quantity": "the mean static electronic polarisability, in Å³", "methods_and_checks": ["ωB97M-V without its VV10 term, in PySCF, with all electrons in x2c-TZVPPall and diffuse functions. The polarisability is the electronic part alone, from the dipole in small static fields. The check that follows covers only the members that are marked as within it. On 16 measured polarisabilities (of hydrides, halides, three metallocenes and OsO4), ωB97M-V is off by a mean of 0.31 Å³ (3.6%), which passes the limit of 6% that was set beforehand, as do its trends."], "members": [{"member": "Hf(NMe2)2", "ωB97M-V": 22.2}, {"member": "Hf(NH2)(NMe2)2", "ωB97M-V": 20.2}, {"member": "Hf(NH2)2(NMe2)2", "ωB97M-V": 19.6}]}]}